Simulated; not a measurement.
{"formula": "NaBaZrF7", "space_group": "Pnma", "property": "lattice thermal conductivity", "of": {"temperature_K": 300}, "method": {"name": "the phonons' Boltzmann equation with three-phonon, four-phonon and isotope scattering, and wave-like tunnelling between branches, on forces from r²SCAN", "program": "The DFT code, phono3py 4.13 and FourPhonon 1.3, with our own scripts for the force constants", "known_error": "In our test of r²SCAN near 300 K on 7 crystals with such strongly damped phonons, it was typically a factor of 1.4 from the measured value, and mostly too low."}, "notes": ["The conductivity is a mean over directions, for the perfect lattice as it is at 0 K, whether or not that survives to this temperature.", "The force constants were fitted to the forces in 36 randomly displaced supercells, with Born charges found by perturbation theory with r²SCAN.", "The strongest bonds set the cubic forces' share, which says little of a loosely held atom.", "The carriers' medians are weighted by the heat that each mode carries, and that of the free path needn't be the product of the other two. These medians follow whichever modes still carry the heat, so more scattering can raise them.", "Branches are counted from the lowest at each wavevector.", "The phonons' mesh has 105 wavevectors, and a listed mode's share of the heat is that of all its equivalent wavevectors together. The modes nearest Γ also stand for the longer waves that the mesh misses, so their shares, and those of the lowest frequencies, depend on the mesh.", "Tunnelling between branches is in the conductivity, and is left out of the shares of the heat and of the medians.", "An element's sites are numbered in the order in which the structure lists them.", "Wavevectors q are in the reciprocal axes of the conventional cell.", "The remaining notes are on the crystal's structure and ground state.", "The gap of a halide in r²SCAN is typically 25 to 35% too narrow, by our tests."], "caution": "Some of these results are doubtful; see the notes after them.", "structure": {"cell": {"a": 9.064, "b": 5.539, "c": 11.132}, "sites": [["Na", "4c", 0.136, 0.25, 0.0543], ["Ba", "4c", 0.0278, 0.25, 0.6728], ["Zr", "4c", 0.2517, 0.25, 0.3596], ["F", "4c", 0.0203, 0.25, 0.3293], ["F", "8d", 0.0745, 0.5176, 0.8879], ["F", "8d", 0.1703, 0.0088, 0.4839], ["F", "8d", 0.2222, 0.0033, 0.2235]], "relaxed_in": "r²SCAN", "starting_structure": "a measured one from the Crystallography Open Database"}, "values": {"conductivity_W_per_m_K": 1.3, "conductivity_by_axis_W_per_m_K": {"a": 1.2, "b": 1.8, "c": 0.94}, "isotopically_pure_conductivity_W_per_m_K": 1.3, "conductivity_in_100_nm_grains_W_per_m_K": 1.2, "conductivity_by_axis_within_one_100_nm_grain_W_per_m_K": {"a": 1.1, "b": 1.6, "c": 0.87}, "frequency_below_which_heat_is_carried_in_100_nm_grains_cm-1": {"50%": 52, "90%": 399}, "percent_of_heat_by_the_lowest_three_branches_in_100_nm_grains": 47, "lattice_thermal_diffusivity_mm2_per_s": 0.5, "isochoric_heat_capacity_MJ_per_m3_K": 2.57, "heat_carriers": {"median_free_path_nm": 7.2, "median_speed_km_per_s": 2.2, "median_lifetime_ps": 2.7, "percent_of_heat_capacity_that_carries_half_the_heat": 0.89}, "frequency_below_which_heat_is_carried_cm-1": {"50%": 52, "90%": 334}, "percent_of_heat_by_frequency_cm-1": {"0 to 50": 48, "50 to 100": 29, "100 to 150": 8, "150 to 200": 1, "200 to 250": 1, "250 to 300": 1, "300 to 350": 1, "350 to 400": 1, "400 to 450": 2, "450 to 500": 4, "over 500": 3}, "percent_of_heat_by_branch": {"1": 17, "2": 19, "3": 16, "4": 6, "5": 8, "6": 2, "7 to 120": 34}, "modes_that_carry_the_most_heat": [{"branch": 3, "at": "q = (0, 1/7, 0)", "equivalent_wavevectors": 2, "frequency_cm-1": 42, "speed_km_per_s": 4.8, "lifetime_ps": 8.5, "percent_of_heat": 5.5}, {"branch": 3, "at": "q = (1/5, 0, 0)", "equivalent_wavevectors": 2, "frequency_cm-1": 29, "speed_km_per_s": 3.9, "lifetime_ps": 13, "percent_of_heat": 4.5}, {"branch": 4, "at": "q = (0, 0, 1/3)", "equivalent_wavevectors": 2, "frequency_cm-1": 41, "speed_km_per_s": 3.6, "lifetime_ps": 5.7, "percent_of_heat": 2.8}, {"branch": 2, "at": "q = (1/5, 1/7, 0)", "equivalent_wavevectors": 4, "frequency_cm-1": 26, "speed_km_per_s": 2.2, "lifetime_ps": 12, "percent_of_heat": 2.7}, {"branch": 3, "at": "q = (1/5, 1/7, 0)", "equivalent_wavevectors": 4, "frequency_cm-1": 52, "speed_km_per_s": 4.2, "lifetime_ps": 3.3, "percent_of_heat": 2.7}, {"branch": 2, "at": "q = (1/5, 1/7, 1/3)", "equivalent_wavevectors": 8, "frequency_cm-1": 39, "speed_km_per_s": 2.3, "lifetime_ps": 5.2, "percent_of_heat": 2.6}, {"branch": 5, "at": "q = (1/5, 0, 1/3)", "equivalent_wavevectors": 4, "frequency_cm-1": 52, "speed_km_per_s": 3.6, "lifetime_ps": 3.4, "percent_of_heat": 2.4}, {"branch": 5, "at": "q = (1/5, 1/7, 1/3)", "equivalent_wavevectors": 8, "frequency_cm-1": 62, "speed_km_per_s": 3.5, "lifetime_ps": 2.1, "percent_of_heat": 2.4}], "heat_capacity_weighted_anharmonic_linewidth_percent_of_frequency": 5.9, "cubic_forces_at_classical_thermal_displacements_percent_of_harmonic": 18, "four_phonon_percent_of_heat_carrying_phonons_scattering": 11, "tunnelling_percent_of_conductivity": 31}, "ground_state": {"method": "r²SCAN", "program": "dft", "energy_above_hull_meV_per_atom": 0, "magnetic_order": "none"}, "notes_on_the_results": {"notes": ["The conductivity would be 10% higher without four-phonon scattering, and unchanged in the relaxation-time approximation.", "Our own correction for the longest sound waves, which phono3py's mesh samples poorly, gives 11% of the conductivity.", "The grains' walls are taken to scatter every phonon. The conductivity in grains includes 0.41 W/(m K) of tunnelling, which was calculated again with the walls' scattering added to the modes' widths. The values by axis within one grain include tunnelling.", "Tunnelling isn't calculated again for the mean values without four-phonon scattering and with one isotope of each element, but is held at 0.41 W/(m K).", "By the fitted force constants, the lowest optical mode at Γ is 46 cm⁻¹, moving the atoms mostly along b, with 41% of its kinetic energy on Ba, 34% on F (18% on F4) and 24% on Zr; and the lowest mode of the waves that double the cell, at q = (0, 0, 1/2), is 30 cm⁻¹, moving the atoms mostly along b, with 37% of its kinetic energy on Ba, 34% on F (11% on F4 and 10% on F2) and 24% on Zr. Under 40 cm⁻¹ the fit can be off by tens of cm⁻¹, and can hide a weak instability. A mode can be low because its atoms are heavy, so these shares needn't show which atom is held most loosely.", "At 300 K its phonons are strongly damped. Heat then also shifts their frequencies, which is left out, and can change the value by a third or more.", "A separate calculation of its harmonic spectrum, by frozen waves, found no imaginary mode at its own wavevectors."]}, "run_times": {"this_property": ["Drawing of randomly displaced supercells: 3 s on 4 vCPUs (Intel Xeon).", "r²SCAN single point, 40 runs: from 8 s (120 atoms, 2 k-points) to 53 s (200 atoms, 4 k-points) on 16 vCPUs (AMD EPYC), summing to 14 min.", "r²SCAN DFPT permittivity and Born charges with their ground state (40 atoms, 16 k-points, further k-points of its own for the field's response): 34 s on 16 vCPUs (AMD EPYC).", "phono3py and FourPhonon, phonon Boltzmann transport with three-phonon scattering and randomly sampled four-phonon processes, after a fit of force constants to given forces (40 atoms, 105 three-phonon q-points): 6.3 min on 16 vCPUs (AMD EPYC).", "Together these used 5.7 vCPU-hours."]}}